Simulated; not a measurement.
{"formula": "Ag3Rh(PO4)2", "space_group": "C2/m", "property": "dielectric response", "method": {"name": "r²SCAN perturbation theory, at 0 K", "program": "dft"}, "notes": ["The indices and the reflectance, at normal incidence, hold well below the gap and above the vibrations, and the polarisability is by Clausius and Mossotti's relation. A single permittivity is a mean over directions, and the single index and the reflectance follow from the mean electronic permittivity. The principal indices are listed lowest first, and the birefringence is their spread.", "Tensors have x along a and y in the plane of a and b, and a Born tensor is that of the atom at its site's listed position, with a row for each direction of the field. An element's sites are numbered in the structure's order.", "The listed frequencies are harmonic, at Γ and transverse, with each degenerate set given once, and a negative one is imaginary. Stability away from Γ wasn't calculated.", "The remaining notes are on the crystal's structure and ground state.", "r²SCAN puts Cu's and Ag's filled d levels too high, so such a compound's gap is typically 0.8 to 1.5 eV too narrow, and can close."], "structure": {"cell": {"a": 8.481, "b": 5.378, "c": 7.307, "beta": 93.42}, "sites": [["Ag", "2a", 0, 0, 0], ["Ag", "4i", 0.3262, 0, 0.826], ["Rh", "2c", 0, 0, 0.5], ["P", "4i", 0.3409, 0, 0.3074], ["O", "4i", 0.238, 0, 0.4714], ["O", "4i", 0.2447, 0, 0.1229], ["O", "8j", 0.0481, 0.2673, 0.6936]], "relaxed_in": "r²SCAN", "starting_structure": "a guess, made by putting other elements into another crystal's structure, and relaxing or resizing it with learned potentials"}, "values": {"static_permittivity": null, "electronic_permittivity": 4.57, "ionic_permittivity": null, "refractive_index": 2.14, "principal_refractive_indices": [2.096, 2.155, 2.163], "birefringence": 0.067, "reflectance_below_the_gap": 0.132, "electronic_polarisability_Å3_per_formula_unit": 21.6, "static_permittivity_tensor": null, "electronic_permittivity_tensor": [[4.65, 0, 0.08], [0, 4.64, 0], [0.08, 0, 4.42]], "born_charges_e": [{"site": "Ag1", "mean": 1.36, "tensor": [[1.46, 0, 0.06], [0, 0.92, 0], [0.15, 0, 1.7]]}, {"site": "Ag2", "mean": 1.44, "tensor": [[1.36, 0, -0.23], [0, 1.37, 0], [-0.21, 0, 1.6]]}, {"site": "Rh", "mean": 2.93, "tensor": [[3.19, 0, 0.19], [0, 3.35, 0], [0.19, 0, 2.25]]}, {"site": "P", "mean": 4.13, "tensor": [[4.23, 0, -0.75], [0, 4.68, 0], [0.58, 0, 3.47]]}, {"site": "O1", "mean": -1.79, "tensor": [[-2.67, 0, 1.22], [0, -0.93, 0], [0.65, 0, -1.76]]}, {"site": "O2", "mean": -1.96, "tensor": [[-1.73, 0, -0.45], [0, -1.58, 0], [-0.68, 0, -2.57]]}, {"site": "O3", "mean": -1.98, "tensor": [[-1.76, -0.75, 0.04], [-0.86, -2.84, -0.39], [-0.26, -0.54, -1.35]]}], "infrared_active_frequencies_cm-1": [-4, 61, 76, 80, 116, 130, 168, 231, 263, 294, 322, 405, 433, 455, 512, 540, 634, 887, 911, 997, 1035], "permittivity_that_each_adds": null, "other_optical_frequencies_cm-1": [-67, 46, 65, 99, 197, 208, 242, 298, 355, 416, 469, 498, 540, 616, 940, 942, 1013, 1100], "highest_polar_longitudinal_frequency_cm-1": 1111}, "ground_state": {"method": "r²SCAN", "program": "dft", "energy_above_hull_meV_per_atom": 2, "magnetic_order": "none"}, "notes_on_the_results": {"notes": ["The static permittivity is too unsure to count as a result. A vibration at Γ is imaginary, at 67i cm⁻¹, so in r²SCAN the crystal would distort, unless zero-point motion or heat holds it. The ions' response holds only at a minimum. Moving the atoms along the vibration at 67i cm⁻¹ would lower the space group to P-1. From the electrons and the real vibrations alone, the static permittivity would be 11.4 along b, and from 8.63 to 9.97 in the plane of a and c, with a mean of 10.0. That leaves out a polar vibration that came out imaginary or at zero, so a real crystal's value may be far higher for a field along that vibration's dipole.", "The lowest optical vibration's kinetic energy is 100% O, and the highest one's 60% O and 40% P.", "By site, the lowest vibration's kinetic energy is 78% O3 and 21% O2.", "The structure's symmetry forbids piezoelectricity."], "on_the_method": {"known_error": "In our tests against measurements, in r²SCAN, electronic permittivities under 5, in transition metals' compounds, were typically 10% off (4 crystals)."}}, "run_times": {"this_property": ["r²SCAN DFPT Γ-point phonons, permittivity and Born charges with their ground state (14 atoms, 96 k-points, further k-points of its own for the field's response): 89 s on 16 vCPUs (Intel Xeon)."]}}